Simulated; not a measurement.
{"formula": "Ni3Pt4Ga2", "space_group": "C2/m", "property": "magnetic ordering temperature, exchange couplings and magnons", "method": {"name": "r²SCAN linear response, with a classical Monte Carlo", "program": "The DFT code and UppASD 6.0.2"}, "notes": ["The spins are turned slightly, with all the electrons free to relax, and the energy is mapped on E = −Σ J e·e over pairs of unit vectors, so a positive J favours parallel spins.", "The Curie–Weiss temperature is much rougher than an ordering temperature, and can have the wrong sign where couplings compete.", "A coupling's neighbours are the number of such pairs that an atom of its first site has, on average.", "An element's sites are numbered as they come in the structure.", "The values leave out spin–orbit coupling.", "The remaining notes are on the crystal's structure and ground state.", "r²SCAN can give a metal moments that are too large, or that the real one lacks, and can choose the wrong order."], "caution": "Some of these results are doubtful; see the notes after them.", "structure": {"cell": {"a": 8.116, "b": 3.872, "c": 7.933, "beta": 103.79}, "sites": [["Ni", "2a", 0, 0, 0], ["Ni", "4i", 0.339, 0, 0.4579], ["Pt", "4i", 0.0091, 0, 0.3323], ["Pt", "4i", 0.3367, 0, 0.11], ["Ga", "4i", 0.3248, 0, 0.7693]], "relaxed_in": "r²SCAN", "starting_structure": "a calculated one from the Alexandria database"}, "values": {"curie_temperature_K": 111, "mean_field_temperature_K": 174, "curie_weiss_temperature_K": 154, "model_keeps_the_order": true, "magnon_bandwidth_meV": 315, "mean_spins_with_what_they_induce_μB": {"Ni1": 1.04, "Ni2": 0.61}, "chief_couplings": [{"pair": "Ni2–Ni2", "distance_Å": 2.54, "neighbours": 1, "J_meV": 11.2}, {"pair": "Ni2–Ni2", "distance_Å": 2.6, "neighbours": 2, "J_meV": 15.4}, {"pair": "Ni2–Ni2", "distance_Å": 3.87, "neighbours": 2, "J_meV": -2.5}, {"pair": "Ni1–Ni1", "distance_Å": 3.87, "neighbours": 2, "J_meV": 3.4}, {"pair": "Ni1–Ni1", "distance_Å": 4.5, "neighbours": 4, "J_meV": 3.4}, {"pair": "Ni1–Ni1", "distance_Å": 7.93, "neighbours": 2, "J_meV": -3.7}, {"pair": "Ni1–Ni2", "distance_Å": 4.0, "neighbours": 2, "J_meV": -1.9}, {"pair": "Ni1–Ni2", "distance_Å": 4.57, "neighbours": 4, "J_meV": 2.8}, {"pair": "Ni1–Ni2", "distance_Å": 4.61, "neighbours": 4, "J_meV": 1.7}]}, "ground_state": {"method": "r²SCAN", "program": "dft", "energy_above_hull_meV_per_atom": 52, "magnetic_order": "ferromagnetic", "kind_of_order_is_decided_in_this_method": false}, "notes_on_the_results": {"notes": ["In this calculation it is a metal. The moments on Pt1 (0.10 μB) and Pt2 (0.11 μB) count as induced, and not as spins. Induced moments are by Hirshfeld's partitioning.", "All of one atom's couplings add up to: Ni1 +37.9, Ni2 +47.7 meV. The model fades them out between 12 and 24 Å, and each sum is of the faded ones, though the chief couplings are given whole.", "In the model this order is stable against every small turn, so no spiral, canting or other order lies lower.", "Moments this small change their size as they turn, which the model leaves out, so the temperatures may be wrong by a factor of two or more. Couplings that oppose this order cancel 40% of those that favour it. The Monte Carlo's figure is sensitive to errors in that share.", "The magnons are from linear spin-wave theory without anisotropy, and the stiffness D of ħω = Dq² is 132 meV Å², the geometric mean of three principal values that run from 47 to 250. That is an exchange stiffness A of 0.98 pJ/m. But the long waves depend too much on distant couplings for that to be given as a value. The higher magnons would be broadened by the electrons' spin flips. The model holds these small moments at a fixed size, so its magnons may be far off.", "The response is on a k-mesh of 800 points, with a smearing of 0.1 eV.", "A metal's distant couplings converge slowly. In our test on 142 metals of up to 16 atoms, by the force theorem, a k-mesh 1.5 times as fine, with the couplings faded out by 36 Å, changed the mean-field temperature by a median 1%. It changed those stiffnesses and magnon speeds that we would give as values by a median 3%, and one in ten by over 14%, and it reversed the order's stability against small turns in 9 of the metals.", "The remaining notes are on the crystal's structure and ground state.", "The magnetic order is undecided, since the lowest states are too close to rank with confidence."]}, "run_times": {"this_property": ["r²SCAN single point (9 atoms, 144 k-points, spin-polarised, light settings): 12 s on 4 vCPUs (AMD EPYC).", "r²SCAN single point with exchange couplings (9 atoms, 800 k-points, spin-polarised): 16 min on 16 vCPUs (Intel Xeon).", "UppASD, classical Heisenberg Monte Carlo temperature scan with the model's ground state and spin waves (3 spins and 2,143 couplings per cell, supercells of some thousands of spins): 4.2 min on 4 vCPUs (AMD EPYC).", "Together these used 4.5 vCPU-hours."]}}